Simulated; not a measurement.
{"formula": "EuSi2", "space_group": "P6/mmm", "property": "magnetic ordering temperature, exchange couplings and magnons", "method": {"name": "r²SCAN+U (U = 5.4 eV on Eu) linear response, with a classical Monte Carlo", "program": "The DFT code and UppASD 6.0.2"}, "notes": ["These values belong to the calculated collinear order, which may well not be the real one, and another order would have others.", "The spins are turned slightly, with all the electrons free to relax, and the energy is mapped on E = −Σ J e·e over pairs of unit vectors, so a positive J favours parallel spins.", "The model leaves out anisotropy, which can hold a collinear order against a small gain.", "The Curie–Weiss temperature is much rougher than an ordering temperature, and can have the wrong sign where couplings compete.", "A coupling's neighbours are the number of such pairs that an atom of its first site has, on average.", "The remaining notes are on the crystal's structure and ground state.", "A real form can lie above another if it is made at high pressure or temperature. DFT can also misrank two forms, as r²SCAN puts rutile above anatase, and hcp Co above bcc.", "r²SCAN puts Eu's filled 4f levels too high, which narrows the gap of a compound of divalent Eu or closes it, and its volume can be 5% too small. It also binds trivalent Eu too weakly, by about 0.6 eV for each Eu atom beyond its usual error, in our test against measurement.", "r²SCAN can choose the wrong magnetic order in a metal."], "caution": "Some of these results are doubtful; see the notes after them.", "structure": {"cell": {"a": 4.057, "c": 4.286}, "sites": [["Eu", "1a", 0, 0, 0], ["Si", "2d", "1/3", "2/3", 0.5]], "relaxed_in": "r²SCAN", "starting_structure": "a calculated one from the Materials Project"}, "values": {"neel_temperature_K": null, "mean_field_temperature_K": null, "curie_weiss_temperature_K": -68, "model_keeps_the_order": false, "magnon_bandwidth_meV": null, "mean_spins_with_what_they_induce_μB": {"Eu": 7.07}, "chief_couplings": [{"pair": "Eu–Eu", "distance_Å": 4.06, "neighbours": 4, "spins": "half opposed", "J_meV": 0.14}, {"pair": "Eu–Eu", "distance_Å": 4.06, "neighbours": 2, "spins": "opposed", "J_meV": -0.02}, {"pair": "Eu–Eu", "distance_Å": 4.29, "neighbours": 2, "spins": "opposed", "J_meV": -2.22}, {"pair": "Eu–Eu", "distance_Å": 5.9, "neighbours": 12, "spins": "33% opposed", "J_meV": -0.63}, {"pair": "Eu–Eu", "distance_Å": 7.03, "neighbours": 6, "spins": "33% opposed", "J_meV": {"from": 0.18, "to": 0.27}}, {"pair": "Eu–Eu", "distance_Å": 8.23, "neighbours": 12, "spins": "67% opposed", "J_meV": -0.74}, {"pair": "Eu–Eu", "distance_Å": 9.48, "neighbours": 12, "spins": "67% opposed", "J_meV": -0.15}, {"pair": "Eu–Eu", "distance_Å": 12.9, "neighbours": 12, "spins": "33% opposed", "J_meV": 0.2}]}, "ground_state": {"method": "r²SCAN", "program": "dft", "energy_above_hull_meV_per_atom": 40, "magnetic_order": "antiferromagnetic"}, "notes_on_the_results": {"notes": ["Europium's couplings are weak, so they can be sensitive to the PAW data, to the U, and to the orbitals on which that acts, which here are orthogonalised pseudo-atomic ones.", "In this calculation it is a metal.", "All of one atom's couplings add up to: Eu +6.51 meV. In such a sum each counts as positive where it favours this order. The model fades them out between 12 and 24 Å, and each sum is of the faded ones, though the chief couplings are given whole. Pairs that the crystal's symmetry relates have different couplings in this order, which no Heisenberg model on a rigid lattice would give. One cause may be that the order strains the cell, so that the pairs' lengths differ from those listed by up to 0.02 Å. The couplings are therefore averaged, and then add up to: Eu +6.04 meV. In the model, parallel spins lie 12 meV per spin above this order, with the structure held.", "Cooled in UppASD, the model ends in a spiral or canted state, 4.5 meV per spin below this order. That gain is 59.8% of the cooled state's energy. In that state the Eu–Eu pairs at 5.90 Å that are parallel in this order have a mean cosine of −0.65, and the Eu–Eu pairs at 8.23 Å that are parallel in this order have a mean cosine of −0.65. That is for the averaged couplings. With those that were calculated, a small turn lowers this order's energy markedly, so a canted state or another order may lie lower.", "In a classical Monte Carlo (UppASD) the cooled state orders at 40 K, against 58 K in mean field. Since that state isn't the collinear order that was calculated, neither of its temperatures is given as a value. Couplings from small turns may not hold so far from the calculated order, so they suggest only that turning some spins would lower it.", "The response is on a k-mesh of 420 points, with a smearing of 0.1 eV.", "A metal's distant couplings converge slowly. In our test on 142 metals of up to 16 atoms, by the force theorem, a k-mesh 1.5 times as fine, with the couplings faded out by 36 Å, changed the mean-field temperature by a median 1%. It changed those stiffnesses and magnon speeds that we would give as values by a median 3%, and one in ten by over 14%, and it reversed the order's stability against small turns in 9 of the metals.", "The remaining notes are on the crystal's structure and ground state.", "The crystal lies 40 meV per atom above another structure of this formula, a measured one (COD 1527357) in space group I4_1/amd.", "A non-collinear magnetic order, of which none was calculated, is likely to be lower."]}, "run_times": {"this_property": ["r²SCAN+U single point (12 atoms, 72 k-points, spin-polarised, light settings): 12 s on 4 vCPUs (AMD EPYC).", "r²SCAN+U single point with exchange couplings (12 atoms, 420 k-points, spin-polarised): 30 min on 16 vCPUs (Intel Xeon).", "UppASD, classical Heisenberg Monte Carlo temperature scan with the model's ground state (4 spins and 1,876 couplings per cell, supercells of some thousands of spins): 11 min on 2 vCPUs (AMD EPYC).", "Together these used 8.5 vCPU-hours."]}}